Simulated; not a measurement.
{"formula": "LiClO4", "space_group": "Pnma", "property": "relaxed structure and ground state", "method": {"name": "revPBE+D3", "program": "dft", "in_general": "The crystal is relaxed with density functional theory in a plane-wave PAW code, using revPBE+D3, with spin. That is revPBE, a GGA functional, with the D3(BJ) correction for dispersion forces. DFT starts from a learned potential's guess (PET-MAD or PET-OMat) where that lies near the starting structure, and from the starting structure too where the guess goes far. A few collinear magnetic orders are tried wherever a moment survives, and the relaxation keeps the starting symmetry unless such an order lowers it. All this is at 0 K, for perfectly ordered crystals, without zero-point energy, spin–orbit coupling or a Hubbard U."}, "structure": {"cell": {"a": 8.74, "b": 6.859, "c": 4.864}, "sites": [["Li", "4a", 0, 0, 0], ["Cl", "4c", 0.1826, 0.25, 0.4655], ["O", "4c", 0.133, 0.25, 0.7529], ["O", "4c", 0.3516, 0.25, 0.4509], ["O", "8d", 0.1272, 0.0742, 0.3304]], "relaxed_in": "revPBE+D3", "starting_structure": "a measured one from the Crystallography Open Database", "before_relaxation": {"space_group": "Pnma", "cell": {"a": 8.657, "b": 6.913, "c": 4.832}, "sites": [["Li", "4a", 0, 0, 0], ["Cl", "4c", 0.1826, 0.25, 0.4581], ["O", "4c", 0.129, 0.25, 0.7395], ["O", "4c", 0.3499, 0.25, 0.4533], ["O", "8d", 0.1291, 0.0793, 0.3211]]}}, "values": {"volume_Å3_per_atom": 12.15, "density_g_per_cm3": 2.42, "formation_energy_eV_per_atom": -0.541, "band_gap_eV": 5.99, "least_direct_gap_eV": 6.03, "magnetic_order": "none"}, "measured": ["Measured at an unlisted temperature: a = 8.657 Å, b = 6.913 Å and c = 4.832 Å (Wickleder, Zeitschrift für anorganische und allgemeine Chemie 629, 1466, 2003; COD 1536552). The relaxed volume is 0.8% larger. In the measured cell, the relaxed fractional coordinates put every atom within 0.08 Å of its measured place."], "notes_on_the_results": {"notes": ["Relaxed LiClO₄: space group Pnma, 24 atoms in the primitive cell, 12.15 Å³ per atom, 2.42 g/cm³", "Neighbours: Li has 6 O (2 at 2.02, 2 at 2.16 and 2 at 2.40 Å) [LiO₆ octahedron, uneven bonds, angles 77 to 103°]. Cl has 4 O (3 at 1.46 and 1 at 1.48 Å). O1 has 1 Cl at 1.46 Å and 2 Li at 2.40 Å. O2 has 1 Cl at 1.48 Å and 2 Li at 2.16 Å. O3 has 1 Cl at 1.46 Å and 1 Li at 2.02 Å. The shortest Li–Li distance is 3.43 Å.", "Formation energy: −0.541 eV per atom, from bcc Li (space group Im-3m), Cl₂ molecules and O₂ molecules.", "Magnetism: no moments survive from a start with parallel spins.", "Band gap (revPBE+D3): 5.99 eV, indirect, from the zone-boundary point k = (0, 0.5, 0) to Γ. The least direct gap is 6.03 eV, at Γ. Here k is in the reciprocal axes of the conventional cell."]}, "run_times": {"this_calculation": ["The learned potential PET-MAD, first guess at the structure, which DFT may not use (24 atoms): 15 s on 4 vCPUs (AMD EPYC).", "revPBE+D3 single point, 2 runs (24 atoms): 21 s (36 k-points, spin-polarised) and 28 s (144 k-points) on 4 vCPUs (Intel Xeon).", "revPBE+D3 relaxation (24 atoms, 36 k-points, 7 steps): 21 s on 4 vCPUs (Intel Xeon).", "revPBE+D3 single point with band energies (24 atoms, 36 k-points, bands at 69 k-points): 7 s on 16 vCPUs (Intel Xeon).", "revPBE+D3 single point with band energies (24 atoms, 36 k-points, bands at 16 k-points): 13 s on 4 vCPUs (Intel Xeon).", "s-dftd3, D3 dispersion energies at several volumes (24 atoms): 1 s on 4 vCPUs (AMD EPYC).", "Together these used 8.5 vCPU-minutes."]}}